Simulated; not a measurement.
{"formula": "PtTeICl", "space_group": "P2_1/m", "property": "effective masses", "method": {"name": "r²SCAN+rVV10 without spin–orbit coupling or phonons, as the bare bands' conductivity masses, averaged over each edge's carriers at 300 K", "program": "The DFT code and BoltzTraP2 26.3.1", "known_error": "In our tests against HSE06 with spin–orbit coupling, r²SCAN's mean masses were 8% off for the electrons of 12 semiconductors and 13% off for the holes of nine, which were mostly too light."}, "notes": ["The layers lie in the ab plane.", "A carrier's mass is the harmonic mean over directions.", "The distance to the next band is the least at one k-point, among the states within 0.1 eV of the edge.", "Spin–orbit coupling on its heavy atoms can change the masses markedly.", "Coordinates of k are in the reciprocal axes of the conventional cell."], "caution": "The crystal's structure or ground state is in some doubt; see the notes after the results.", "structure": {"cell": {"a": 7, "b": 3.962, "c": 7.857, "beta": 107.7}, "sites": [["Pt", "2e", 0.2468, 0.25, 0.0097], ["Te", "2e", 0.9795, 0.25, 0.1804], ["I", "2e", 0.4938, 0.25, 0.793], ["Cl", "2e", 0.8086, 0.25, 0.5577]], "relaxed_in": "r²SCAN+rVV10", "starting_structure": "a calculated one, made by putting other elements into a structure from the Materials Project or the Crystallography Open Database and relaxing it with the learned potential PET-OMat"}, "values": {"electron_mass_mₑ": 0.4, "electron_masses_by_direction_mₑ": {"at 13° from a": 0.31, "along b": 0.4, "at 13° from the normal to the ab plane": 0.57}, "electron_mass_within_layers_mₑ": 0.36, "electron_density_of_states_mass_mₑ": 0.89, "effective_density_of_conduction_states_at_300_K_per_cm3": 2.1e+19, "conduction_bottom_at": "near k = (0, 0.45, 0)", "distance_to_the_next_conduction_band_eV": 0.0, "hole_mass_mₑ": 0.55, "hole_masses_by_direction_mₑ": {"at 3° from [10−1]": 1.5, "across that direction": 0.42}, "hole_mass_within_layers_mₑ": 0.55, "hole_density_of_states_mass_mₑ": 0.61, "effective_density_of_valence_states_at_300_K_per_cm3": 1.2e+19, "valence_top_at": "Γ", "distance_to_the_next_valence_band_eV": 0.52}, "ground_state": {"method": "r²SCAN+rVV10", "program": "dft", "energy_above_hull_meV_per_atom": 1, "magnetic_order": "none"}, "notes_on_the_results": {"notes": ["The remaining notes are on the crystal's structure and ground state.", "The crystal's relaxation began in space group P-1 with 8 atoms in the primitive cell, and ended within 0.03 Å of the higher symmetry of space group P2_1/m.", "In r²SCAN+rVV10, a gap as narrow as this crystal's is often half the real one, or less."]}, "run_times": {"this_property": ["r²SCAN+rVV10 single point with band energies, 5 runs (8 atoms, 112 k-points): from 7 s (bands at 136 k-points) to 26 s (bands at 316 k-points) on 16 vCPUs, summing to 86 s.", "r²SCAN+rVV10 single point with band energies (8 atoms, 112 k-points, bands at 1 k-point): 31 s on 4 vCPUs (Intel Xeon).", "BoltzTraP2, band interpolation and Boltzmann transport (8 atoms, 4 bands, 683 irreducible k-points): 9 s on 4 vCPUs (AMD EPYC).", "Together these used 26 vCPU-minutes."]}}